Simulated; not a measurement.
{"formula": "Cr2NiRu", "space_group": "P4/mmm", "property": "Bader charges", "method": {"name": "r²SCAN, with Bader's analysis of the density", "program": "our DFT code", "known_error": "In our tests on over 100 crystals, our DFT code's and VASP's mean charges of an element differed by 0.01 e in the median, and by about 0.3 e at most, in perchlorates, where our DFT code's match a calculation with all the electrons."}, "notes": ["A Bader charge is not an oxidation state: in a salt it's usually smaller, and in an alloy it also counts how the atoms share the space.", "Our own script averages the atoms' charges, and gives any maximum of the density on a bond between two like atoms of a non-metal or metalloid to those atoms.", "Electrons between the atoms, as in an electride, count as an atom's unless the density has a maximum there.", "The remaining notes are on the crystal's structure and ground state.", "r²SCAN puts the magnetic metals Cr, Fe and Co too low in energy beside many of their compounds, so one that has been made can seem unstable, most of all where that element is among its competing phases.", "r²SCAN can give a metal moments that are too large, or that the real one lacks, and can choose the wrong order."], "values": {"mean_charges_e": {"Cr": 0.66, "Ni": -0.54, "Ru": -0.79}, "mean_basin_volumes_Å3": {"Cr": 10.3, "Ni": 12.5, "Ru": 16.4}}, "structure": {"cell": {"a": 3.687, "c": 3.642}, "sites": [["Cr", "2e", 0, 0.5, 0.5], ["Ni", "1a", 0, 0, 0], ["Ru", "1c", 0.5, 0.5, 0]], "relaxed_in": "r²SCAN", "starting_structure": "a calculated one from the Alexandria database"}, "ground_state": {"method": "r²SCAN", "program": "our DFT code", "energy_above_hull_meV_per_atom": 90, "magnetic_order": "antiferromagnetic"}, "run_times": {"this_property": ["Our DFT code, r²SCAN single point with Bader charges (4 atoms, 4,056 k-points, spin-polarised): 41 s on 16 vCPUs (AMD EPYC)."]}}